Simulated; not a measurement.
{"formula": "K3LaPu2Se6", "space_group": "C2/m", "property": "effective masses", "method": {"name": "r²SCAN+rVV10 without spin–orbit coupling or phonons, as the bare bands' conductivity masses, averaged over each edge's carriers at 300 K", "program": "The DFT code and BoltzTraP2 26.3.1"}, "notes": ["A carrier's mass is the harmonic mean over directions.", "The distance to the next band is the least at one k-point, among the states within 0.1 eV of the edge.", "The masses are averaged over magnetic domains.", "The moments are held in their order, which a real crystal may have lost at 300 K. Another order, even of nearly the same energy, can halve or double a heavy mass.", "Values are capped at 50 mₑ. A heavier mass is only rough, and the interpolation's noise can make it far too light.", "The magnetic cell is 4 times as large as the crystal's primitive cell. That folds the bands, so the next band can be the same one, brought from another wavevector.", "In reality an actinide's 5f bands are much changed by spin–orbit coupling and by correlation, which are left out, so the figures for any edge that is made of them are only a rough guide.", "The remaining notes are on the crystal's structure and ground state.", "A partly filled 5f shell has several states in r²SCAN, and a calculation can end in one that is up to 0.1 eV per atom above the lowest, with another gap and another ranking of the magnetic orders.", "r²SCAN puts the filled 5f levels of plutonium too high and the empty ones too low, so the real gap may be much wider than r²SCAN's.", "r²SCAN+rVV10 can choose the wrong magnetic order, or give one to a crystal that really has none."], "caution": "Some of these results are doubtful; see the notes after them.", "values": {"electron_mass_mₑ": "over 50", "electron_masses_by_direction_mₑ": {"at 5° from the normal to the bc plane": "over 50", "along b": "over 50", "at 5° from c": "over 50"}, "electron_density_of_states_mass_mₑ": 18, "effective_density_of_conduction_states_at_300_K_per_cm3": 1.9e+21, "distance_to_the_next_conduction_band_of_its_spin_eV": 0.0, "hole_mass_mₑ": "over 50", "hole_masses_by_direction_mₑ": {"along a": 48, "along b": "over 50", "normal to the ab plane": "over 50"}, "hole_density_of_states_mass_mₑ": 18, "effective_density_of_valence_states_at_300_K_per_cm3": 2e+21, "distance_to_the_next_valence_band_of_its_spin_eV": 0.0}, "structure": {"cell": {"a": 7.515, "b": 13.013, "c": 7.924, "beta": 108.47}, "sites": [["K", "2a", 0, 0, 0], ["K", "4g", 0, 0.3345, 0], ["La", "2d", 0, 0.5, 0.5], ["Pu", "4h", 0, 0.1668, 0.5], ["Se", "4i", 0.2309, 0, 0.7121], ["Se", "8j", 0.2408, 0.33, 0.712]], "relaxed_in": "r²SCAN+rVV10", "starting_structure": "a calculated one from the Alexandria database"}, "ground_state": {"method": "r²SCAN+rVV10", "program": "dft", "energy_above_hull_meV_per_atom": 2, "magnetic_order": "antiferromagnetic"}, "notes_on_the_results": {"notes": ["Electrons: 100 mₑ at 5° from the normal to the bc plane, 290 along b and 310 at 5° from c, with a harmonic mean of 180. Their density-of-states mass, with all bands and valleys, is 17.8 mₑ. At the edge's own wavevector, the next band of its spin lies 0.01 eV higher. Among the states within 0.1 eV of the edge, that vertical distance falls to zero.", "Holes: 47.5 mₑ along a, 140 along b and 1100 normal to the ab plane, with a harmonic mean of 100. Their density-of-states mass, with all bands and valleys, is 18.5 mₑ. At the edge's own wavevector, the next band of its spin lies 0.03 eV lower. Among the states within 0.1 eV of the edge, that vertical distance falls to zero.", "The gap of these bands, 0.89 eV, is well under HSE06's, 2.56, so their edges may be other states than the real ones, or have other shapes.", "The interpolation failed our checks on a uniform k-mesh of 48 points, so these masses are from one of 112, with any finer points near the band edges.", "The remaining notes are on the crystal's structure and ground state.", "The ground state's moments on plutonium are the spins alone, without the orbital moments that spin–orbit coupling brings. The real moments on plutonium, and their order, may be quite different, or they may vanish.", "In its magnetic order, a distortion shifts atoms by up to 0.01 Å, which is averaged out in the structure that is given."], "on_the_method": {"known_error": "We have no test on magnets or on bands as narrow as its electrons' and holes', whose masses depend strongly on the functional, and whose real carriers often hop as small polarons."}}, "run_times": {"this_property": ["r²SCAN+rVV10 single point with band energies, 16 runs (48 atoms, 48 k-points, spin-polarised): from 45 min (bands at 58 k-points) to 2.3 h (bands at 160 k-points) on 16 vCPUs, summing to 29 h.", "BoltzTraP2, band interpolation and Boltzmann transport, 2 runs (48 atoms, 40 bands): 3 s (71 irreducible k-points) and 9 s (440 irreducible k-points) on 4 vCPUs (AMD EPYC).", "Together these used 458 vCPU-hours."]}}